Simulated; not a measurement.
{"what": "the O 1s XPS line, atom by atom", "series": ["the O 1s line in this stack, by the atom's bonds and depth, with typical atoms of the commonest and the most unlike bondings", "the O 1s line of O in each bonding at an interface, from that of the amorphous Al₂O₃ there, by the stack"], "stack": "amorphous Al₂O₃ on monolayer MoS₂", "model": "The clean cell has 210 atoms and is 12.7 × 11.0 Å in the plane. It repeats 6 Å of monolayer MoS₂ and 13 Å of amorphous Al₂O₃, with no vacuum. The periodic stack alternates unstrained monolayer MoS₂ with amorphous Al₂O₃, whose outermost O atoms are 11 Å apart, across van der Waals gaps. The oxide's faces have 2.9 hydroxyl groups per nm². The oxide was melted and quenched alone, between flat walls, on the learned potential NEP89, and then annealed on the learned potential PET-MAD, while a restraint kept the film from polarising along the normal. This one was chosen from 8 that r²SCAN+rVV10 relaxed, by their energies, gaps, built-in fields and odd coordinations. r²SCAN+rVV10 aged it by keeping whichever of 168 local disturbances lowered it, and relaxed its atoms and its period. It is one model of many possible local structures. The disorder of so small a cell leaves a built-in field of about 0.4 V/nm in the film, in HSE06, which shifts its levels with depth.", "method": "XPS binding energies by ΔSCF in VASP 6.6.1, with plane waves to 420 eV and PAW potentials, in the screened hybrid HSE06, the meta-GGA r²SCAN and the GGA PBEsol, each self-consistent. A binding energy is the total energy with one core electron taken from one atom, less the ground state's, with the atoms held. The valence electrons relax about the hole. The hole is spherical and has no spin, and the other core electrons are frozen, so there are no multiplets, spin–orbit splittings, satellites or widths. The structures were relaxed beforehand in our DFT code's HSE06 with D3(BJ). The runs have the one k-point (¼, ¼, ¼). The electron leaves the cell, and the hole's periodic images are removed by this study's own solution of Komsa and Pasquarello's model, with the layers' calculated optical permittivities. That leaves a lone hole at its nearest interface, with the thick layer on each side going on for ever, and with any layer of under 8.5 Å between them as it is. No layer has free carriers. That model has 0.9 Å of vacuum on each side of the monolayer, which best fitted the calculated potential about holes in such stacks. The PAW files are Al_GW, H, Mo_sv, O and S_GW. VASP's warning from BRMIX comes once, as a charged cell's run starts from neutral atoms' densities, and is harmless there. Where mixing didn't settle, a run went on by direct minimisation, and any error from FEXCP is that first try's.", "known_errors": "Against measurements, this study's HSE06 values (r²SCAN's at metals) were off on average by 0.32 eV (28.4%) in 55 shifts of atoms at interfaces or defects (with the right sign in 50 of the 51 of 0.3 eV or more), 0.33 eV (12.1%) in 16 shifts between layers (with the right sign in 16 of the 16 of 0.3 eV or more) and 0.42 eV (42% of a typical shift of 1 eV) in 38 lines counted from another element's or from a metal's Fermi level. Our marks are 25% with nine right signs in ten for each of the first two groups, and 0.5 eV for the third. By those, the first misses. Without GeO₂'s values, whose miss led us to change Ge's PAW file, the first group was 0.29 eV (26.6%) off, and the first misses. 49 more measured values have no calculated one. A measured peak's assignment to a bonding is itself often inferred, and some were measured on another shell, as Ga's and Ge's 3d. Of the shifts in the first two groups, O's 12 were 0.50 eV (32.1%) off. As a test of the frozen core, HSE06's shifts between gas molecules were set against all-electron ΔSCF in PySCF: O 1s was, on average over 15 shifts, 0.02 eV (1%) off. In r²SCAN, a cell of twice the area moved six shifts in three clean stacks by up to 0.04 eV (4% of a shift of 1 eV), and a 4 × 4 mesh of k-points by up to 0.01. A shift between two layers includes this model's interface dipole. Its error can only be judged from the band offsets, which have the functional's own error too. In our DFT code's HSE06 its barrier for holes from MoS₂ into amorphous Al₂O₃, as a mean over its interfaces, is 2.48 eV (75%) under one laboratory's measurement, which was probably on sapphire.", "conventions": "A shift is positive where the binding energy is higher, and counts from a layer's mean line in the clean stack: O 1s from that of the amorphous Al₂O₃. A mean line is that of the layer's regular inner atoms, with their mean initial state and the mean screening of up to three of them. A shift's initial-state part is that of the core's Kohn–Sham level in the ground state, and its final-state part is the rest, which comes from how the hole is screened. Each binding energy is calculated as a difference from the same line in a gas, and put on an absolute scale by the measured O 1s at 539.9 eV in H₂O (as given in Huang, J. Chem. Theory Comput., 20, 7990, 2024). A shift uses no measured value. The valence edge of monolayer MoS₂ is the lone sheet's, at the layer's middle in the clean stack, in each functional's own bands, and a crystal's includes spin–orbit coupling. Its distance from this cell's last filled level is our DFT code's, with r²SCAN's for PBEsol. A measurement from the Fermi level is higher by that level's height over the edge. An IAO charge is an atom's charge in our DFT code's intrinsic atomic orbitals, in HSE06, without the hole. Atoms keep their numbers in the clean stack. A depth counts from the plane that divides two layers, which an interface's own atoms can lie on either side of. Interface 1 is monolayer MoS₂ under amorphous Al₂O₃. Interface 2 is monolayer MoS₂ over amorphous Al₂O₃.", "mean_lines": [{"line": "O 1s", "layer": "amorphous Al₂O₃", "inner_atoms": 63, "of_which_a_hole_counts_in_the_mean": 3, "shift_eV": "the zero", "O 1s binding energy from the valence edge of monolayer MoS₂, eV": {"HSE06": 529.27, "r²SCAN": 529.65, "PBEsol": 529.88}, "standard_deviation_of_their_initial_state_shifts_in_PBEsol_eV": 0.46, "slope_of_the_layer's_initial_state_shifts_along_z_in_PBEsol_eV_per_nm": 0.35, "part of the line that is screening by the other layers, in the continuum model, eV": -0.05}], "atoms_with_a_hole": [{"atom": "O199", "place": "1.7 Å into the amorphous Al₂O₃ from interface 1", "bonds_angstrom": {"H203": 0.958, "Al49": 1.796, "Al64": 1.863}, "bond_angles_degrees": [112, 118, 123], "iao_charge": -0.79, "O 1s shift, eV": {"HSE06": 1.87, "r²SCAN": 1.84, "PBEsol": 1.73}, "parts_of_PBEsol's_shift_eV": {"initial_state": 1.25, "final_state": 0.48}}, {"atom": "O158", "place": "1.9 Å into the amorphous Al₂O₃ from interface 1", "bonds_angstrom": {"Al85": 1.696, "Al51": 1.731}, "bond_angles_degrees": [130], "iao_charge": -0.97, "O 1s shift, eV": {"HSE06": -1.17, "r²SCAN": -1.17, "PBEsol": -1.13}, "parts_of_PBEsol's_shift_eV": {"initial_state": -0.97, "final_state": -0.16}}, {"atom": "O124", "place": "1.9 Å into the amorphous Al₂O₃ from interface 1", "bonds_angstrom": {"Al102": 1.758, "Al82": 1.813, "Al88": 1.84}, "bond_angles_degrees": [95, 115, 142], "iao_charge": -0.91, "O 1s shift, eV": {"HSE06": 0.19, "r²SCAN": 0.18, "PBEsol": 0.17}, "parts_of_PBEsol's_shift_eV": {"initial_state": 0.21, "final_state": -0.04}}, {"atom": "O137", "place": "3.1 Å into the amorphous Al₂O₃ from interface 1", "bonds_angstrom": {"Al108": 1.866, "Al105": 1.941, "Al99": 2.092, "Al102": 2.249}, "iao_charge": -0.88, "O 1s shift, eV": {"HSE06": -0.5, "r²SCAN": -0.51, "PBEsol": -0.43}, "parts_of_PBEsol's_shift_eV": {"initial_state": -0.05, "final_state": -0.38}}, {"atom": "O190", "place": "4.3 Å into the amorphous Al₂O₃ from interface 1", "bonds_angstrom": {"Al103": 1.832, "Al97": 1.832, "Al80": 1.967, "Al73": 2.138}, "iao_charge": -0.88, "O 1s shift, eV": {"HSE06": 0.07, "r²SCAN": 0.06, "PBEsol": 0.08}, "parts_of_PBEsol's_shift_eV": {"initial_state": 0.19, "final_state": -0.11}}, {"atom": "O155", "place": "6.5 Å into the amorphous Al₂O₃ from interface 1", "bonds_angstrom": {"Al80": 1.823, "Al50": 1.87, "Al104": 1.875}, "bond_angles_degrees": [95, 107, 133], "iao_charge": -0.89, "O 1s shift, eV": {"HSE06": -0.59, "r²SCAN": -0.59, "PBEsol": -0.56}, "parts_of_PBEsol's_shift_eV": {"initial_state": -0.42, "final_state": -0.14}}, {"atom": "O198", "place": "6.5 Å into the amorphous Al₂O₃ from interface 1", "bonds_angstrom": {"Al77": 1.896, "Al67": 1.898, "Al101": 1.926, "Al72": 1.959}, "iao_charge": -0.85, "O 1s shift, eV": {"HSE06": 0.52, "r²SCAN": 0.51, "PBEsol": 0.51}, "parts_of_PBEsol's_shift_eV": {"initial_state": 0.57, "final_state": -0.06}}, {"atom": "O196", "place": "6.4 Å into the amorphous Al₂O₃ from interface 2", "bonds_angstrom": {"Al54": 1.739, "Al98": 1.748, "Al50": 1.869}, "bond_angles_degrees": [112, 121, 127], "iao_charge": -0.9, "O 1s shift, eV": {"HSE06": 0.19, "r²SCAN": 0.2, "PBEsol": 0.17}, "parts_of_PBEsol's_shift_eV": {"initial_state": -0.03, "final_state": 0.2}}, {"atom": "O164", "place": "2.1 Å into the amorphous Al₂O₃ from interface 2", "bonds_angstrom": {"H208": 0.972, "Al92": 1.763, "Al68": 1.961}, "bond_angles_degrees": [92, 125, 134], "iao_charge": -0.81, "O 1s shift, eV": {"HSE06": 1.01, "r²SCAN": 1.0, "PBEsol": 0.92}, "parts_of_PBEsol's_shift_eV": {"initial_state": 0.51, "final_state": 0.41}}, {"atom": "O141", "place": "1.4 Å into the amorphous Al₂O₃ from interface 2", "bonds_angstrom": {"Al57": 1.707, "Al106": 1.717}, "bond_angles_degrees": [116], "iao_charge": -0.97, "O 1s shift, eV": {"HSE06": -0.82, "r²SCAN": -0.84, "PBEsol": -0.79}, "parts_of_PBEsol's_shift_eV": {"initial_state": -0.56, "final_state": -0.23}}, {"atom": "O132", "place": "0.9 Å into the amorphous Al₂O₃ from interface 2", "bonds_angstrom": {"H207": 0.953, "Al69": 1.717}, "bond_angles_degrees": [125], "iao_charge": -0.86, "O 1s shift, eV": {"HSE06": 0.78, "r²SCAN": 0.75, "PBEsol": 0.71}, "parts_of_PBEsol's_shift_eV": {"initial_state": 0.65, "final_state": 0.06}}], "agreement_of_the_functionals_on_those_shifts": {"margin": 0.1, "all methods": {"on_each_atom's_sign": {"agree": 10, "disagree": 0, "too_close_to_tell": 1}, "on_each_pair's_order": {"agree": 51, "disagree": 0, "too_close_to_tell": 4}}, "r²SCAN against HSE06": {"on_each_atom's_sign": {"agree": 10, "disagree": 0, "too_close_to_tell": 1}, "on_each_pair's_order": {"agree": 53, "disagree": 0, "too_close_to_tell": 2}, "mean_difference": -0.0109, "mean_absolute_difference_as_percent_of_the_mean_size": 1.8, "mean_absolute_difference_in_changes_between_atoms_as_percent_of_their_mean_size": 1.3}, "PBEsol against HSE06": {"on_each_atom's_sign": {"agree": 10, "disagree": 0, "too_close_to_tell": 1}, "on_each_pair's_order": {"agree": 51, "disagree": 0, "too_close_to_tell": 4}, "mean_difference": -0.0155, "mean_absolute_difference_as_percent_of_the_mean_size": 6.9, "mean_absolute_difference_in_changes_between_atoms_as_percent_of_their_mean_size": 6.9}}, "PBEsol's initial-state shifts of all the O atoms, with no hole": [{"layer": "amorphous Al₂O₃", "bonded_to": "two Al", "atoms": 6, "mean_eV": -0.95, "range_eV": [-1.3, -0.56]}, {"layer": "amorphous Al₂O₃", "bonded_to": "three Al", "atoms": 65, "mean_eV": -0.02, "range_eV": [-1.03, 1.44]}, {"layer": "amorphous Al₂O₃", "bonded_to": "four Al", "atoms": 15, "mean_eV": 0.36, "range_eV": [-0.05, 0.75]}, {"layer": "amorphous Al₂O₃", "bonded_to": "two Al and one H", "atoms": 7, "mean_eV": 1.15, "range_eV": [0.51, 1.82]}, {"layer": "amorphous Al₂O₃", "bonded_to": "one Al and one H", "atoms": 1, "mean_eV": 0.65}], "median minutes for one hole on 32 CPUs, with each functional starting from the last one's orbitals": {"PBEsol": 1.7, "r²SCAN": 2.8, "HSE06": 13.3}, "run_times": ["single points of the ground state in VASP, in PBEsol, then r²SCAN, then HSE06 (210 atoms): 1,316 s on 32 vCPUs (AMD EPYC).", "single points with a core hole in VASP, in PBEsol, then r²SCAN, then HSE06, 11 runs (210 atoms): 739 to 1,543 s each on 32 vCPUs (AMD EPYC, Intel Xeon)."]}